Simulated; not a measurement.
{"title": "Diffusion of Zn through ZrSi₂, by Si vacancies", "series": ["Guests in ZrSi₂, on the Si site", "Zn in silicides, on a non-metal's site"], "method": "Plane-wave PAW DFT in our DFT code, in a neutral periodic cell of the ideal crystal, of fixed size, at 0 K, with no zero-point energy or spin–orbit coupling. The learned potential PET-MAD-S 1.6 proposed starting structures, and gives none of the values. r²SCAN relaxed them with quicker settings: a 2×2×2 k-mesh, a smearing of 0.2 eV, coarser grids, larger cores for a host's late metals, and plane waves that fade out around 390 eV. r²SCAN's energies are single points at those structures, on a 5×5×5 mesh (interpolated from a coarser one) with that cutoff at 390 eV and a search for lower electronic and magnetic states, and are extrapolated from a smearing of 0.1 eV to none. PBEsol, RPBE and optB86b-vdW gave single points on the coarse mesh, with spin only where r²SCAN has moments and with those structures stretched to each one's own lattice, and take r²SCAN's correction for the mesh.", "search": "The potential found 37 forms and tried 123 paths between them. r²SCAN then made 25 relaxations, screened the saddles that could matter by single points, and made 17 climbing-image elastic bands, from bent starts. No saddle's vibrations were calculated. The search allows one vacancy, within 5.1 Å of the guest, and at most one host atom on a wrong site, so it leaves out clusters of vacancies. This is diffusion through the perfect lattice, while in a real film grain boundaries are often much faster.", "definitions": "The migration barrier is the highest saddle of the lowest path found on which the guest can travel without end, over the defect's lowest form. The pair has to travel as a whole, so the vacancy must also get round the guest, or leave it and come back. A binding energy is positive where the two attract. The activation energies are the highest saddle over the lone guest on its site, with and without the cost of making the vacancy, and hold at low temperature while few guests are paired. But where a vacancy costs less than the binding energy, most guests on these sites are paired in equilibrium, so the one with equilibrium vacancies counts from the pair, and equals the migration barrier. Clusters aren't allowed for. A guest that prefers another sort of site has to pay that difference too. A removed host atom goes to a reservoir at either of two limits. Each is where the host meets that pure element (hexagonal close-packed Zr; diamond-cubic Si) or, if that comes first, where the other element's vacancies cost nothing. Each method has its own limits, which are named as in r²SCAN. These are outer bounds, which ignore antisites, the host's other compounds and any that the guest would form. A relaxation volume is by how much the defect would swell the crystal at a fixed shape (which the bulk modulus also assumes), and directions are on the conventional cell's three axes.", "known_errors": "Against measurements, the main method's activation energies with equilibrium vacancies, taken at a pure element's chemical potential or midway between the two and not at these records' narrower limits, were 51% off on average (2.25 eV, and at worst 101% too high, for Mo in MoSi₂) for 10 cases in TiC, ZrC, NbC, NiAl, MoSi₂, TiSi₂, CoSi₂ and TiN, and 9 were too high. That misses our mark for the values. The other functionals erred alike. The cell's size and the search's limits explain a part. The rest, which wasn't tested, is probably that real samples are off stoichiometry, and diffuse by clusters of defects or along boundaries. So diffusion in a real film may be many decades faster. The barrier wasn't checked apart from the other terms. In tests, a final mesh 1.6 times as dense moved 9 barriers by 0.01 eV on average (0.4% of their size, and 0.03 eV at most), and 21 vacancies' formation energies by 0.03 eV on average (1.4% of their size, and 0.13 eV at most). Cells of twice the size moved 14 barriers by 0.09 eV on average (3.0% of their size, and 0.39 eV at most), and 12 vacancies' formation energies by 0.07 eV on average (2.3% of their size, and 0.29 eV at most). VASP in our DFT code's place moved 7 barriers by 0.01 eV on average (0.3% of their size, and 0.02 eV at most), and 4 vacancies' formation energies by 0.01 eV on average (0.3% of their size, and 0.02 eV at most). The search can miss a lower path or form. Of 53 routes that a test searched again, twice as hard and with other potentials, 4 ended with a saddle or a resting form over 0.1 eV lower, and 2 with one that much higher, by up to 23% of the barrier. Binding energies are less sure in proportion. The denser mesh moved 7 of them by 0.03 eV on average (9% of their size, and 0.06 eV at most), and the larger cells moved 10 by 0.04 eV (10%, and 0.14 eV at most).", "host": {"name": "ZrSi₂", "structure": "ZrSi₂ type (C49)", "space_group": "Cmcm (63)", "r²SCAN lattice constants, Å": [3.688, 14.868, 3.666], "r²SCAN bulk modulus, GPa": 133, "supercell": "120 sites, at least 13.93 Å from their images", "formation energy, eV per atom": {"r²SCAN": -0.66, "PBEsol": -0.76, "RPBE": -0.63, "optB86b-vdW": -0.67}, "r²SCAN mean Bader charges, e": {"Zr": 1.44, "Si": -0.72}, "r²SCAN chemical potentials, in eV from the pure elements'": {"Zr-rich (where Si vacancies cost nothing)": {"Zr": -0.4, "Si": -0.79}, "Si-rich": {"Zr": -1.99, "Si": 0.0}}}, "values": {"migration barrier, eV": {"r²SCAN": 1.29, "PBEsol": 1.32, "RPBE": 1.22, "optB86b-vdW": 1.26}, "vacancy's formation energy, eV": {"against pure Si": {"r²SCAN": 0.79, "PBEsol": 1.18, "RPBE": 0.83, "optB86b-vdW": 1.02}, "Zr-rich (where Si vacancies cost nothing)": {"r²SCAN": 0.0, "PBEsol": 0.04, "RPBE": 0.0, "optB86b-vdW": 0.02}, "Si-rich": {"r²SCAN": 0.79, "PBEsol": 1.18, "RPBE": 0.83, "optB86b-vdW": 1.02}}, "activation energy with equilibrium vacancies, eV": {"Zr-rich (where Si vacancies cost nothing)": {"r²SCAN": 1.48, "PBEsol": 1.48, "RPBE": 1.33, "optB86b-vdW": 1.41}, "Si-rich": {"r²SCAN": 2.27, "PBEsol": 2.62, "RPBE": 2.16, "optB86b-vdW": 2.41}}, "binding energy of the lowest pair, eV": {"r²SCAN": -0.19, "PBEsol": -0.12, "RPBE": -0.11, "optB86b-vdW": -0.13}, "activation energy at a fixed concentration of vacancies, eV": {"r²SCAN": 1.48, "PBEsol": 1.44, "RPBE": 1.33, "optB86b-vdW": 1.39}, "the path's highest hop that moves the guest": {"in which": "the guest moves 3.29 Å", "its top over the lowest pair, eV": {"r²SCAN": 1.27, "PBEsol": 1.32, "RPBE": 1.21, "optB86b-vdW": 1.26}}, "directions": "That barrier is for travel along [0 0 1] or any equivalent. A vacancy that goes further than 5.1 Å from the guest wasn't tried, and might open more directions at that barrier.", "migration barrier within the (0 1 0) plane or any equivalent (an upper bound), eV": {"r²SCAN": 1.38, "PBEsol": 1.38, "RPBE": 1.33, "optB86b-vdW": 1.35}, "migration barrier in all three dimensions (an upper bound), eV": {"r²SCAN": 1.8, "PBEsol": 1.81, "RPBE": 1.75, "optB86b-vdW": 1.77}, "agreement": "r²SCAN, PBEsol, RPBE and optB86b-vdW put the migration barrier from 1.22 to 1.32 eV, a spread of 8% of r²SCAN's value."}, "rates": {"about": "Each is log₁₀ of a rate in s⁻¹, as ν exp(−E/kT) with that functional's energy. ν is 4.5 THz, the frequency in a sine-shaped well of the limiting hop's r²SCAN height, length and mass. That leaves out the entropy and the number of equivalent hops, which can add two or more decades, and an error of 0.1 eV is 0.75 decades at 400 °C.", "one pair's passages over the highest saddle": {"100 °C": {"r²SCAN": -4.8, "PBEsol": -5.1, "RPBE": -3.8, "optB86b-vdW": -4.4}, "400 °C": {"r²SCAN": 3.0, "PBEsol": 2.8, "RPBE": 3.5, "optB86b-vdW": 3.2}, "800 °C": {"r²SCAN": 6.6, "PBEsol": 6.5, "RPBE": 6.9, "optB86b-vdW": 6.7}}}, "the lowest form, in r²SCAN": {"form": "The guest is on a site of Si, 0.0 Å from its centre. Empty site: Si (5.1 Å from the guest).", "guest's nearest atoms' distances, Å": {"Si": [2.58, 2.6, 2.6, 2.61], "Zr": [2.87, 2.88, 2.88, 2.89]}, "guest's Bader charge, e": -0.18, "guest's Bader volume, Å³": 15.2, "guest's moment, μB": 0.0, "relaxation volume, Å³": -4.0, "atoms around the guest (x y z from it, Å)": "Si 1.84 -0.01 -1.81; Si -1.84 -0.01 1.83; Si -1.85 -0.02 -1.82; Si 1.86 0.03 1.83; Zr 1.88 2.17 -0.02; Zr -1.89 2.17 0.01; Zr -0.01 -2.18 1.89; Zr 0.00 -2.19 -1.89; Si 0.00 2.86 -1.81; Si 1.81 -2.88 0.00; Si 0.04 2.89 1.82; Si -1.83 -2.88 -0.01"}, "the highest saddle, in r²SCAN": {"on a hop in which": "an atom of Si moves 2.58 Å", "that atom's nearest atoms' distances, Å": {"Si": [2.62, 2.66, 3.19, 3.22], "Zr": [2.64, 2.67, 3.36, 3.41], "Zn": [2.7]}, "guest's nearest atoms' distances, Å": {"Si": [2.39, 2.39, 2.7], "Zr": [2.74, 2.75, 2.76, 2.78, 3.08, 3.1]}, "guest's Bader charge, e": -0.54, "guest's Bader volume, Å³": 15.7, "guest's moment, μB": 0.0, "relaxation volume, Å³": 1.1, "atoms around the guest (x y z from it, Å)": "Si -0.02 1.58 1.80; Si -0.02 1.56 -1.81; Si 0.62 -2.54 0.68; Zr 1.85 -0.68 -1.90; Zr -1.91 -0.68 1.86; Zr 1.90 -0.59 1.92; Zr -1.91 -0.67 -1.91; Zr 1.83 2.48 -0.01; Zr -1.87 2.48 -0.02; Si -0.03 -2.80 -1.89; Si -1.89 -2.81 -0.01"}, "path": {"about": "Energies here are r²SCAN's with the quicker settings, over form A, which is the lowest with the final ones. These hops can be repeated without end, and each round advances the guest by 3.67 Å along [0 0 1] on average.", "forms": {"A": {"energy, eV": 0.0, "form": "The guest is on a site of Si, 0.0 Å from its centre. Empty site: Si (5.1 Å from the guest)."}, "B": {"energy, eV": 0.1, "form": "The guest is on a site of Si, 0.0 Å from its centre. Empty site: Si (4.5 Å from the guest)."}, "C": {"energy, eV": 0.13, "form": "The guest is on a site of Si, 0.02 Å from its centre. Empty site: Si (3.5 Å from the guest)."}, "D": {"energy, eV": 0.45, "form": "The guest is on a site of Si, 0.18 Å from its centre. Empty site: Si (3.3 Å from the guest)."}, "E": {"energy, eV": 0.5, "form": "The guest is on a site of Si, 0.18 Å from its centre. Empty site: Si (3.3 Å from the guest)."}}, "hops": [{"from": "B", "to": "C", "in which": "an atom of Si moves 1.8 Å", "top, eV": 0.45}, {"from": "C", "to": "D", "in which": "the guest moves 3.29 Å", "top, eV": 1.27}, {"from": "D", "to": "E", "in which": "an atom of Si moves 2.58 Å", "top, eV": 1.25}, {"from": "E", "to": "D", "in which": "an atom of Si moves 2.58 Å", "top, eV": 1.25}, {"from": "D", "to": "C", "in which": "the guest moves 3.29 Å", "top, eV": 1.27}, {"from": "C", "to": "B", "in which": "an atom of Si moves 1.8 Å", "top, eV": 0.45}]}, "run_times": ["r²SCAN relaxation of the perfect supercell, in our DFT code (120 atoms): 83 s on 16 vCPUs (AMD EPYC).", "r²SCAN single points at the full cutoff, on the fine mesh with a search for lower electronic states, and on the coarse mesh, in our DFT code, 11 runs (119 to 120 atoms): 25 to 37 s each on one H100.", "single points in PBEsol, RPBE, optB86b-vdW, in our DFT code, 4 runs (119 to 120 atoms): 9 to 35 s each on one H100.", "relaxations of a reference crystal or molecule in each functional, in our DFT code, 8 runs (2 to 8 atoms): 5 to 55 s each on 8 vCPUs (AMD EPYC).", "a search for forms and paths with the learned potential PET-MAD-S 1.6, which only proposes structures (119 atoms): 1,269 s on 8 vCPUs (Intel Xeon).", "a stretch of the search for the lowest path, which is many r²SCAN relaxations and elastic bands, in our DFT code (119 atoms): 419 s on one H100.", "a search for single sites' forms with the learned potential PET-MAD-S 1.6, which only proposes structures, 2 runs (119 to 120 atoms): 242 to 481 s each on 4 vCPUs (AMD EPYC, Intel Xeon).", "r²SCAN relaxations of one site, in our DFT code, 2 runs (119 to 120 atoms): 145 to 427 s each on 8 vCPUs (AMD EPYC, AMD EPYC 9755)."]}